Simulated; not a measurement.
{"formula": "MgCdZn2Se4", "space_group": "I-42m", "property": "point defect", "of": {"defect": "Mg on Zn's site"}, "method": {"name": "HSE06 supercell at one k-point, with the atoms held where r²SCAN+rVV10 left them after a search in PBEsol, and corrected for its size", "program": "VASP 6.6.1, with our DFT code for the band gap and the permittivities, and pydefect 0.10.1 for the correction"}, "notes": ["Charges from +2 to −2 were calculated, in a supercell of 48 atoms whose images lie 10.9 Å apart. There, at one mean-value k-point, away from Γ, VASP relaxed 15 defect structures with PBEsol, and then, with r²SCAN+rVV10, the best at each charge that the defect held. A relaxation stops, often at its first step in the second functional, once it is predicted to gain under 4 meV more in the first or 8 meV in the second, and that gain is counted. One that runs out of steps may have up to 50 meV left. The size correction (after Kumagai and Oba) uses a static permittivity of 8.7 to 8.8 by axis.", "VASP then ran HSE06 on one of the defect's structures and on the perfect cell, with the atoms held. Those are the states that were stable in r²SCAN or might become so, and the hybrid hasn't tested any other charge. The valence-band top is the perfect cell's highest level, moved by r²SCAN's step from its k-point to the true top, and the gap of 2.4 eV is HSE06's by our DFT code.", "An electron that might trap itself beside it wasn't sought. Only the nearest neighbours are listed, so longer bonds may be left out.", "The remaining notes are on the crystal's structure and ground state.", "The gap in r²SCAN+rVV10 is typically 20 to 30% too narrow, by our tests."], "caution": "Some of these results are doubtful; see the notes after them.", "values": {"host_band_gap_eV": 2.43, "stable_charges": [0], "transition_levels": []}, "structure": {"cell": {"a": 5.795, "c": 11.774}, "sites": [["Mg", "2a", 0, 0, 0], ["Cd", "2b", 0, 0, 0.5], ["Zn", "4d", 0, 0.5, 0.25], ["Se", "8i", 0.2438, 0.2438, 0.1343]], "relaxed_in": "r²SCAN+rVV10", "starting_structure": "a calculated one from the Alexandria database"}, "ground_state": {"method": "r²SCAN+rVV10", "program": "our DFT code", "energy_above_hull_meV_per_atom": 22, "magnetic_order": "none"}, "notes_on_the_results": {"notes": ["The defect is neutral at every Fermi level, with no level found in the gap. No positive state was found to be stable in the gap. No negative state was found to be stable in the gap.", "Counting from the valence-band top, the study from r²SCAN+rVV10's energies, in the same gap, has no level in the gap.", "At a charge of 0, it has 4 Se at 2.56 Å, where Zn had 4 Se at 2.46 Å.", "HSE06 often makes so wide a gap too narrow, by a few tenths of an eV or, in the widest, by over 2 eV, so levels may lie further from one edge or both than is given, and one just inside the true gap may be missed."], "on_the_method": {"known_error": "This sort of defect wasn't checked systematically, but donors' levels deeper than 0.1 eV were 0.3 eV from measured ones on average, and anion vacancies' 0.5 eV."}}, "run_times": {"this_property": ["Our DFT code, r²SCAN single point, 2 runs (8 atoms): 9 s (75 k-points) and 13 s (200 k-points) on 4 vCPUs (AMD EPYC).", "Our DFT code, r²SCAN single point with band energies, 2 runs (8 atoms, 75 k-points): 9 s (bands at 3 k-points) and 21 s (bands at 49 k-points) on 4 vCPUs (AMD EPYC).", "Our DFT code, HSE06 single point with band energies (8 atoms, 75 k-points, bands at 1 k-point): 51 s on 16 vCPUs (AMD EPYC).", "Our DFT code, r²SCAN single point with band energies (8 atoms, 5×5×5 k-mesh, bands at 4 k-points): 11 s on 4 vCPUs (AMD EPYC).", "Our DFT code, r²SCAN DFPT Γ-point phonons, permittivity and Born charges with their ground state (8 atoms, 75 k-points, 6×6×6 k-mesh for the density and further k-points of its own for the field's response): 40 s on 16 vCPUs (AMD EPYC).", "pydefect, finite-size charge corrections, 16 runs: 1 to 3 s each on 4 vCPUs (AMD EPYC), summing to 33 s.", "Its runs, timed or not, include those on the perfect crystal, and the semilocal search for the defect's structures."]}}